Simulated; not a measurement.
{"film": "amorphous In–Zn oxide (In:Zn = 1:3)", "defect": "one N in place of an O", "series": "N atoms in place of O in amorphous In–Zn oxide (In:Zn = 1:3), from site to site", "method": "Plane-wave PAW DFT in our DFT code, at the one k-point (¼, ¼, ¼) and at the film's own fixed lattice. r²SCAN found the structures, with the middle of a smooth cutoff at 330 eV in the searches and then at 540 eV. HSE06, DD-PBE0 and HISS are single points at those structures, at 510 eV. DD-PBE0 has 1/ε∞ = 0.252 of exact exchange, by the film's calculated ε∞, and HISS is a double range-separated hybrid. An even number of electrons was relaxed without spin, and then tested for a lower magnetic state in r²SCAN, but not in the hybrids. \"HSE06, relaxed\" is no single point, but has each structure converged again in HSE06. At each charge DFT relaxed starting structures about the site. Where a first round of those gave a form of the wanted sort, with an even number of electrons, a learned potential proposed more. The lowest form of that sort was taken, which needn't be the lowest in the cell. Where hops were searched, it then settled, step by step, into any lower minimum that it reaches with its charge kept, either over less than 0.2 eV or, if that minimum is no hop away, by a way no higher than its lowest hop. The film wasn't annealed about it. At −1 it's the ion N³⁻ at the chosen O's site, or within 2.5 Å of it. At 0 that N has one hole, and at +1 it's bonded to a neighbouring O, wherever the two then lie. A lone N with two holes, or one that is bonded to several O, wasn't searched. A single hole counts as trapped if two atoms have at least 0.45 of its spin in r²SCAN, by Hirshfeld's moments. r²SCAN tends to spread a hole, and to distort the film too little about it. It may find none where a hybrid would, and the hybrids' single points may bind one too weakly. That, or a missed form, would make the correlation energy U too low. A formation energy has the Fermi level at the same method's conduction edge, counts N from ½N₂ and O from ½O₂ at rest, and has Kumagai and Oba's correction for a charge's images. A level (q/q′) is the Fermi level at which those charges' lowest forms tie. Unless they say otherwise, levels are counted from the same method's conduction edge in the perfect cell, with its atoms at rest, so a positive one is in the band. The valence edge is that cell's highest filled level, and a level under it means that the holes would rather be in the band. Two charges' forms may lie at different places, and what is calculated from both then includes the energy of that move. The edges are from a 2×2×2 mesh through Γ. Electrons that spread over more than a quarter of the atoms are the band's, and give no value. Atoms' charges and spins, lengths and harmonic wavenumbers are r²SCAN's, the last with all but the defect's own atoms held. A free energy adds the ideal gases, those atoms' modes and an O₂'s spin states, less the chosen O's three modes for each O of the film that those atoms include or replace, and no other change in the film's vibrations or edges. To see whether the glass itself had relaxed, each of r²SCAN's forms was undone and relaxed, which can miss a gain. A form one hop away wasn't, and may include one. It's the end of a hop that was recorded, and others may end lower. In, Ga and Zn count as bonded to O, F or N within 2.65, 2.35 and 2.5 Å, and to Cl within 0.35 more. Two anions are bonded within 2.1 Å, or 2.3 with Cl. A metal's count of O leaves out an added O₂. Its bond to O is broken or made if it passes that length by 0.15 Å on both sides. Coordinates are in Å from the middle of the defect's anions, or from the O that has most of a lone hole, as are a form's distances to the chosen site and to other forms. The film's change leaves out any atom that is added or taken out, with its bonds.", "film's_making": "The film is modelled by 7 cubic, periodic and stoichiometric cells of 153 atoms, with no surface and no hydrogen of their own. A learned potential cooled each from a melt, at 30 K/ps from 1,900 to 700 K, at no pressure. Most compositions were cooled more slowly, but those like this one then tend to crystallise. 3 more of this film's cells were dropped for beginning to crystallise. r²SCAN relaxed the cells to zero pressure, though a cube keeps a shear stress of about 1 GPa, and aged them: it put a vacancy (neutral, and +2) or a proton at each O, or a hydride beside each metal atom, relaxed, undid that and relaxed again, and kept any form that was over 0.04 eV lower with no O–O or metal–metal bond. A wider search can still find lower ones. A sputtered or ALD film isn't made so, and its structure may differ.", "known_errors": "At 30 sites of ten such defects in three compositions, r²SCAN's search was repeated with up to twice the starts and other random shakes. Of their 55 forms, 51 kept their energy within 0.05 eV. The other four differed by 0.3 to 0.5 eV (20 to 35% of r²SCAN's mean gap), two each way, so a search can miss a lower form. In cells four times as large, relaxed again in r²SCAN at the lower cutoff and with no new search, 55 formation energies moved by 0.13 eV, and 39 levels by 0.12 (root mean squares; both about 9% of that gap). Those of charged added O, of two holes and of two trapped electrons moved by up to 0.5. At the same structures, 16 r²SCAN levels differed in VASP by 0.04 eV, and 47 formation energies by 0.08 (root mean squares; 3 and 6% of that gap). From each method's conduction edge, 27 two-electron levels of added O, and of N, F or Cl in an O's place, lay on average 0.60 eV higher in r²SCAN than in the RPA with G₀W₀'s edge, and 0.42 higher in HSE06 (20 and 14% of G₀W₀'s gap). DD-PBE0's and HISS's differed from the RPA's by 2 and 4% of it (root mean squares).", "lab_check": "No energy or level of this defect in an amorphous film was compared with a measurement, so those and their trends with composition are unchecked. In crystals, the enthalpies of making Zn₃N₂, GaN and InN from their metals' oxides and N₂, with O₂ given off, were compared with measured ones, at 298 K and with r²SCAN's harmonic modes. HSE06's were 8% too low (0.39 eV for each N; a root mean square), which misses our bar of 0.2 eV, DD-PBE0's 8%, r²SCAN's 6% and HISS's 3%. HSE06's changes between metals were off by 22% of the measured changes, within our bar of 50%. In crystalline ZnO, the (0/−1) level's depth under the conduction edge was compared with a measured optical threshold. HSE06's was 45% too shallow (0.95 eV), which misses our bar of 0.3 eV, r²SCAN's 72%, DD-PBE0's 30% and HISS's 27%, though a threshold can overstate a level's depth. There HSE06 puts most of the neutral form's hole on N, as is observed. The level's change between oxides is unchecked. HSE06's gap of amorphous InGaZnO₄ is 21% under measured ones, and DD-PBE0's and HISS's are 8 to 9% over.", "cell": {"atoms": "In18 Zn54 O81", "side_Å": 12.39, "film's_density_g/cm³": 6.03}, "site": "cell 3, site 134 (InZn3), an O that was chosen at random, apart from its cell's others", "that_O_in_the_perfect_film": {"its_metals_(and_how_many_O_each_has)": "Zn at 1.95 Å (3 O), Zn at 1.99 Å (4 O), Zn at 2.04 Å (4 O), In at 2.08 Å (5 O)", "Bader_charge_e": -1.26, "electron's_potential_energy_over_the_mean_at_O_eV": -0.23, "atoms_within_3.5_Å_of_it_xyz": "O 0.00 0.00 0.00; Zn 1.76 -0.27 0.79; Zn 0.49 1.48 -1.25; Zn 0.13 -1.39 -1.48; In -1.41 0.25 1.51; O 1.08 0.01 -2.40; O -1.05 -2.05 1.42; O 1.40 2.44 0.29; O -2.71 1.36 0.19; O -0.33 1.67 2.71; Zn 0.52 -3.04 0.88; O 1.76 -0.13 2.69; O 1.49 -2.72 -0.89; Zn 1.52 1.90 2.14; O 3.28 -0.16 -0.36; O -1.27 -2.65 -1.68"}, "cell's_gap_eV": {"r²SCAN": 0.96, "HSE06": 2.08, "DD-PBE0": 2.78, "HISS": 2.95, "HSE06, relaxed": 2.13}, "calculated_static_permittivity_in_the_correction": 13.3, "charges": [{"charge": "+1", "starting_structures": "33, of which 1 shared their charge with a band, or had no bond to hold it", "it_is": "N bonded to an O", "bonds": ["O–N at 1.553 Å"], "its_anions": [{"atom": "O", "its_metals_(and_how_many_O_each_has)": "Zn at 1.97 Å (4 O), Zn at 2.03 Å (4 O), Zn at 2.13 Å (4 O)", "Bader_charge_e": -0.92}, {"atom": "N", "its_metals_(and_how_many_O_each_has)": "Zn at 2.00 Å (3 O), Zn at 2.03 Å (3 O), In at 2.13 Å (3 O)", "Bader_charge_e": -0.88}], "from_the_chosen_site_Å": 1.85, "film's_change": {"furthest_move": "Zn by 0.45 Å", "bonds_broken": "1 In–O", "bonds_made": "1 Zn–O"}, "atoms_within_3.5_Å_xyz": "O -0.29 -0.65 0.30; N 0.29 0.65 -0.30; Zn 1.23 -1.87 -0.03; Zn 0.65 0.04 -2.21; In -0.91 2.13 0.64; Zn 2.24 0.87 0.09; Zn -1.89 -1.13 -1.02; Zn -0.99 -1.38 2.06; O -0.72 -1.21 -2.65; O 2.07 -1.33 -1.80; O 2.84 -1.20 0.83; O -2.25 1.34 2.02; O 2.45 1.41 1.93; O -3.28 0.15 -1.08", "its_own_atoms'_wavenumbers_cm⁻¹": [716, 619, 478, 448, 339, 302], "formation_energy_eV": {"r²SCAN": 4.99, "HSE06": 5.07, "DD-PBE0": 5.4, "HISS": 5.64, "HSE06, relaxed": 5.08}, "of_which_the_images'_correction_in_r²SCAN_eV": 0.11, "to_add_for_a_free_energy_eV": {"against": "1 bar of N₂ and 0.2 bar of O₂"}}, {"charge": "0", "starting_structures": "8, of which 1 shared their charge with a band, or had no bond to hold it", "its_anions": [{"atom": "N", "its_metals_(and_how_many_O_each_has)": "Zn at 1.94 Å (3 O), Zn at 1.99 Å (3 O), Zn at 2.06 Å (3 O), In at 2.10 Å (4 O)", "Bader_charge_e": -1.23, "spin": 0.52}], "atoms_with_at_least_0.1_of_the_hole's_spin": [{"atom": "N", "its_metals_(and_how_many_O_each_has)": "Zn at 1.94 Å (3 O), Zn at 1.99 Å (3 O), Zn at 2.06 Å (3 O), In at 2.10 Å (4 O)", "Bader_charge_e": -1.23, "spin": 0.52, "is_the_defect's_own_atom": true}, {"atom": "O", "its_metals_(and_how_many_O_each_has)": "Zn at 1.92 Å (4 O), Zn at 1.93 Å (4 O), Zn at 2.02 Å (4 O), In at 2.46 Å (4 O)", "Bader_charge_e": -1.23, "spin": 0.1, "from_the_first_Å": 2.6, "is_the_defect's_own_atom": false}], "from_the_chosen_site_Å": 0.14, "film's_change": {"furthest_move": "Zn by 0.18 Å"}, "atoms_within_3.5_Å_xyz": "N 0.00 0.00 0.00; Zn 1.73 -0.28 0.82; Zn 0.09 -1.29 -1.52; Zn 0.44 1.55 -1.28; In -1.46 0.47 1.44; O -1.10 -1.96 1.31; O 1.04 0.16 -2.48; O 1.30 2.54 0.21; Zn 0.48 -2.94 0.79; O -2.79 1.52 0.11; O 1.47 -2.66 -0.98; Zn 1.49 1.99 2.06; O 3.23 -0.06 -0.39; O -0.35 1.81 2.69; O 1.81 0.03 2.72; O -1.30 -2.56 -1.78; Zn -2.43 -2.51 -0.11", "formation_energy_eV": {"r²SCAN": 4.59, "HSE06": 4.77, "DD-PBE0": 4.78, "HISS": 4.95, "HSE06, relaxed": 4.73}}, {"charge": "−1", "starting_structures": "25", "it_is": "a nitride ion", "its_anions": [{"atom": "N", "its_metals_(and_how_many_O_each_has)": "Zn at 1.91 Å (2 O), Zn at 1.92 Å (3 O), Zn at 1.96 Å (3 O), In at 2.05 Å (4 O)", "Bader_charge_e": -1.46}], "from_the_chosen_site_Å": 0.05, "film's_change": {"furthest_move": "O by 0.14 Å"}, "atoms_within_3.5_Å_xyz": "N 0.00 0.00 0.00; Zn 1.73 -0.25 0.78; Zn 0.42 1.46 -1.18; Zn 0.15 -1.37 -1.39; In -1.38 0.25 1.50; O 1.17 0.00 -2.42; O -1.04 -2.17 1.45; O 1.47 2.54 0.33; O -2.77 1.35 0.19; Zn 0.55 -3.05 0.89; O -0.28 1.66 2.77; Zn 1.55 1.89 2.14; O 1.87 -0.13 2.73; O 1.55 -2.80 -0.90; O 3.34 -0.16 -0.30; O -1.20 -2.70 -1.69", "its_own_atoms'_wavenumbers_cm⁻¹": [716, 537, 522], "highest_filled_Kohn–Sham_level,_where_it's_over_the_valence_edge_and_lies_at_the_defect,_from_the_conduction_edge_eV": {"HISS": -2.03, "HSE06, relaxed": -1.35}, "formation_energy_eV": {"r²SCAN": 4.26, "HSE06": 4.04, "DD-PBE0": 3.75, "HISS": 3.85, "HSE06, relaxed": 4.01}, "of_which_the_images'_correction_in_r²SCAN_eV": 0.12, "to_add_for_a_free_energy_eV": {"against": "1 bar of N₂ and 0.2 bar of O₂", "100 °C": -0.05}}], "between_the_charges'_forms_in_r²SCAN_Å": {"+1 and 0": 1.7, "+1 and −1": 1.9, "0 and −1": 0.2}, "levels_from_the_conduction_edge_eV": {"(+1/−1)": {"r²SCAN": -0.36, "HSE06": -0.51, "DD-PBE0": -0.83, "HISS": -0.89, "HSE06, relaxed": -0.53}, "(+1/0)": {"r²SCAN": -0.4, "HSE06": -0.31, "DD-PBE0": -0.62, "HISS": -0.69, "HSE06, relaxed": -0.34}, "(0/−1)": {"r²SCAN": -0.33, "HSE06": -0.72, "DD-PBE0": -1.04, "HISS": -1.1, "HSE06, relaxed": -0.72}}, "those_levels_over_the_valence_edge_eV": {"(+1/−1)": {"r²SCAN": 0.6, "HSE06": 1.56, "DD-PBE0": 1.96, "HISS": 2.05, "HSE06, relaxed": 1.6}, "(+1/0)": {"r²SCAN": 0.56, "HSE06": 1.77, "DD-PBE0": 2.17, "HISS": 2.25, "HSE06, relaxed": 1.79}, "(0/−1)": {"r²SCAN": 0.64, "HSE06": 1.36, "DD-PBE0": 1.75, "HISS": 1.85, "HSE06, relaxed": 1.41}}, "correlation_energy_U,_the_second_electron's_level_less_the_first's_eV": {"r²SCAN": 0.07, "HSE06": -0.42, "DD-PBE0": -0.42, "HISS": -0.41, "HSE06, relaxed": -0.38}, "stablest_of_these_charges_at_the_conduction_edge,_before_any_hop": {"r²SCAN": "−1", "HSE06": "−1", "DD-PBE0": "−1", "HISS": "−1", "HSE06, relaxed": "−1"}, "those_methods_agree_on_it": true, "note_on_the_runs": "A run of rough relaxations has up to four, with the time of all and the steps of the longest.", "run_times": ["rough r²SCAN relaxations of a search, in our DFT code, 27 runs (153 atoms): 48 to 1,301 s each on 4 vCPUs (AMD EPYC, Intel Xeon).", "relaxations with a learned potential, and not DFT, 2 runs (153 atoms): 5 to 6 s each on one shared H100.", "r²SCAN relaxation and single point, in our DFT code, 3 runs (153 atoms): 184 to 445 s each on 8 vCPUs (AMD EPYC, Intel Xeon).", "single points in HSE06, DD-PBE0, HISS, with the search for lower states, in our DFT code (153 atoms): 1,871 s on 16 vCPUs (Intel Xeon).", "HSE06 relaxation and single point, in our DFT code (153 atoms): 1,320 s on 16 vCPUs (Intel Xeon).", "r²SCAN force constants by finite differences, in our DFT code, 3 runs (153 atoms): 174 to 625 s each on 8 vCPUs (AMD EPYC, Intel Xeon).", "single points in HSE06, DD-PBE0, HISS, with the search for lower states, in our DFT code, 2 runs (153 atoms): 36 to 95 s each on one H100.", "HSE06 relaxation and single point, in our DFT code, 2 runs (153 atoms): 23 to 50 s each on one H100.", "the molecule N₂ in each method, with its modes, in our DFT code (2 atoms): 166 s on 8 vCPUs (AMD EPYC).", "the molecule O₂ in each method, in our DFT code (2 atoms): 72 s on one H200.", "rough r²SCAN relaxations of a search, in our DFT code (153 atoms): 44 s on 8 vCPUs (AMD EPYC).", "r²SCAN relaxation and single point, in our DFT code (153 atoms): 11 s on one H200.", "single points in HSE06, DD-PBE0, HISS, with the search for lower states, in our DFT code (153 atoms): 33 s on one H200.", "HSE06 relaxation and single point, in our DFT code (153 atoms): 17 s on one H200.", "single points in r²SCAN, HSE06, DD-PBE0, HISS, with the search for lower states, in our DFT code (153 atoms): 92 s on one H200.", "single points in HSE06, with the search for lower states, in our DFT code (153 atoms): 29 s on one H200."]}